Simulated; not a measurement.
{"formula": "OsOBr2", "space_group": "Immm", "property": "refractive index and optical absorption", "method": {"name": "r²SCAN+rVV10 by independent particles, moved to HSE06's gap, without excitons, local fields, phonons or spin–orbit coupling", "program": "dft", "known_error": "We have no test on magnets, and in our tests on 54 other crystals with direct gaps over 1.2 eV, it missed the refractive index measured below the gap by 3% on average."}, "notes": ["Spin–orbit coupling, which is left out, may change the gap and this spectrum.", "The onsets share the error of HSE06's gap. In our one test on a magnet of a 4d or 5d metal HSE06's gap was about 2 eV wider than the measured one, and in 44 magnetic insulators of 3d metals it missed by 0.7 eV on average.", "The remaining notes are on the crystal's structure and ground state.", "Without a U, the gap in r²SCAN+rVV10 of a compound with moments on an open d shell can be several times too narrow.", "r²SCAN+rVV10 can choose the wrong magnetic order, or give one to a crystal that really has none."], "caution": "Some of these results are doubtful; see the notes after them.", "structure": {"cell": {"a": 3.701, "b": 3.767, "c": 11.91}, "sites": [["Os", "2a", 0, 0, 0], ["O", "2b", 0, 0.5, 0.5], ["Br", "4j", 0.5, 0, 0.3577]], "relaxed_in": "r²SCAN+rVV10", "starting_structure": "a calculated one from the Open Quantum Materials Database"}, "values": {"refractive_index_at_long_wavelengths": 3.62, "electronic_permittivity": 15.7, "refractive_index_at_589_nm": 3.21, "refractive_index_at_589_nm_by_polarisation": {"along a": 4.4, "along b": 2.75, "along c": 2.49}, "birefringence_at_long_wavelengths": 3.552, "birefringence_at_589_nm": 1.918, "abbe_number": null, "onset_of_direct_absorption_at_1_per_μm_eV": 1.8, "onset_above_band_gap_eV": 0.1, "onset_of_direct_absorption_at_10_per_μm_eV": 1.85, "direct_absorption_at_589_nm_per_μm": null, "efficiency_of_an_ideal_solar_cell_0.5_μm_thick_by_direct_absorption_percent": 25.7}, "ground_state": {"method": "r²SCAN+rVV10", "program": "dft", "energy_above_hull_meV_per_atom": 0, "magnetic_order": "antiferromagnetic"}, "notes_on_the_results": {"notes": ["Every transition is moved up by 1.23 eV, which makes the least direct gap 1.76 eV, as in HSE06. The band gap in HSE06 is 1.70 eV, and without phonons nothing is absorbed between the two.", "The transition across r²SCAN+rVV10's least direct gap is forbidden or nearly so: its Kane energy 2|p|²/m is under 0.01 eV. The first transition at that point whose mean Kane energy is 1 eV or more lies 0.16 eV higher. But absorption is strong just above that gap, so the transition across the least direct gap doesn't describe the edge.", "Some polarisation reaches 1 per μm at 1.78 eV, and at 1.88 eV all of them do, a spread of 0.10 eV. By axis, it is first reached at 1.78 eV along a, 1.88 eV along b and 1.86 eV along c.", "Up to 9 eV, the mean ε₂, smoothed by 0.1 eV, has peaks of 89 at 2.0 eV, 7.4 at 6.2 eV and 4.6 at 8.5 eV.", "Light of 589 nm lies above the direct gap, so the index there is the real part of a complex one, which we haven't tested and which can change fast with the wavelength. The mean index doesn't rise from 656 nm to 486, where it is 9.33 and 2.21, so it has no Abbe number.", "The mean indices, the absorption, its onsets and the efficiency are from n and k averaged over the three principal polarisations, whose permittivities are the eigenvalues of the complex tensor. The electronic permittivity is the mean of those eigenvalues in the static limit, and so needn't be the mean index squared. At 589 nm the three polarisations have indices of 2.49, 2.75 and 4.40, and coefficients 4πk/λ of 0.75, 0.66 and 264 per μm. Where the polarisations differ much, a real film or powder can be far from their mean, depending on its grains' size and orientation. For the third polarisation, ε₁ is negative, and a flat face would reflect 90% of the light, so the coefficient says how fast light dies away inside the crystal, and not how much of a beam is absorbed. No mean absorption is given at that wavelength, since at least one polarisation both absorbs and has a negative ε₁, with a reflectance of over 90%, so its coefficient is no fair measure of its absorption. Strong transitions at lower photon energies push at least one polarisation's ε₁ near or below zero there. Local fields and those transitions' lifetimes would move and weaken that resonance, so the values at this wavelength are only rough.", "Sunlight (AM1.5G) offers 22.3 mA/cm² above the band gap of 1.70 eV, of which a film 500 nm thick on a mirror, with no reflection at its front, absorbs 19.9 by direct transitions. With only the radiative loss of a perfect absorber with that gap, a film's efficiency would be 25.7%. That is as uncertain as the absorption near the edge.", "Part of the solar current comes from photon energies at which a polarisation has a negative ε₁, and a flat face would reflect over 90% of its light. Leaving those k out would lower the efficiency from 25.7 to 18.6%.", "The shift exceeds the gap that it corrects, so the strength of the absorption near the edge is uncertain. Where that absorption is strong, the index is uncertain too, even at long wavelengths. In a magnet one shift for all transitions is crude, and those within an ion's own shell, which colour many such crystals, are missing. Local fields would lower the index and the absorption most for light polarised perpendicular to its layers. In our tests on four layered semiconductors, that index less the one within the layers was 0.2 to 0.6 too high, so a large birefringence may be half the real one, and a small one many times too small or of the wrong sign. If p, d or f levels of Os form a band edge, spin–orbit coupling mixes them, which can brighten a weak or forbidden transition, though not one that parity forbids, and can shrink the spread between polarisations.", "The remaining notes are on the crystal's structure and ground state.", "The crystal's relaxation began in space group C2/m with 4 atoms in the primitive cell, and ended within 0.03 Å of the higher symmetry of space group Immm.", "The ground state leaves out spin–orbit coupling, which is strong on Os, and can change or remove the moments, and with them the order and any gap.", "By the formula's charges, its Os has four 5d electrons, and in an octahedron spin–orbit coupling usually leaves such an ion with no moment (J = 0). So the real crystal may well have no moments on Os, and no order of them. In our tests K₂OsBr₆ and Ba₂YIrO₆ kept their moments even with the coupling, though both are really non-magnetic (Warzanowski et al., doi:10.1103/PhysRevB.108.125120, 2023; and Hammerath et al., arXiv:1707.06027, 2017)."]}, "run_times": {"this_property": ["HSE06 single point with band energies (8 atoms, 60 k-points, bands at 7 k-points, spin-polarised): 26 s on 16 vCPUs (Intel Xeon).", "r²SCAN+rVV10 single point with independent-particle optics (8 atoms, 240 k-points, 79 bands, k·p interpolation between the k-points, spin-polarised): 52 s on 16 vCPUs (Intel Xeon).", "r²SCAN+rVV10 single point with independent-particle optics (8 atoms, 240 k-points, 1 k-point for the optics, 22 empty bands, spin-polarised): 18 s on 16 vCPUs (Intel Xeon).", "Together these used 26 vCPU-minutes."]}}